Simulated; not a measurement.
{"molecule": "MoF4(OH)", "what": "The cross section and rate for the ionisation of tetrafluoro(hydroxo)molybdenum by electrons, with its polarisability, in the gas", "formula": "HF4MoO", "ligands": {"OH": "hydroxo"}, "about": "Each species is calculated as one molecule in vacuum, in its lowest form found. Molecules are chosen to fill series, and some have never been made.", "series": ["The ions of MF4(OH), in the gas", "The ions of MoF4X, in the gas", "The ions of MoFₙ(OH), in the gas"], "method": {"structure": "The lowest form found of the neutral, a doublet, from starts that the learned potential OrbMol-v2 proposed. It was relaxed in ωB97X-D3(BJ), in PySCF.", "cross_section": "The binary-encounter-Bethe (BEB) model of Kim and Rudd (Phys. Rev. A 50, 3954), a formula with no fitted constant, on the binding and kinetic energies of Hartree–Fock orbitals from PySCF 2.15.1. Those are in def2-TZVP. The level with the largest share (98%) of the orbital that ωB97X-D3(BJ)'s ion lacks is moved to ωB97M-V's vertical ionisation energy, as is any that lies above that, and the others keep Hartree–Fock's energies, which are often too deep. The rates depend strongly on those levels, so they're rougher than the peak. It's the total over all the ions that a collision gives, but leaves out excitation followed by autoionisation. Orbitals of like energies are listed together. Atoms beyond Ne have that basis uncontracted, and SBKJC core potentials, after Huo and Kim (Chem. Phys. Lett. 319, 576). Ionisation from those cores is left out.", "on_G₀W₀'s_levels": "The same sum, on ωB97X-D3(BJ)'s orbitals in that basis, with their binding energies from PySCF's G₀W₀ (density-fitted, by analytic continuation), and with no level moved. Each estimates a band of the photoelectron spectrum, without spin–orbit coupling, though beyond about 20 eV a real band often breaks up into satellites. Levels that DFT puts deeper than 40 eV only keep DFT's energies, and are marked so. A level's make-up is Löwdin's, in the free atoms' orbitals. Each spin has levels of its own, which only roughly stand for the ion's multiplets.", "dipole_and_polarisability": "ωB97M-V without its VV10 term, in PySCF, with all electrons in x2c-TZVPPall and diffuse functions. The polarisability is the electronic part alone, from the dipole in small static fields."}, "checks_against_measurements": ["On 1 measured peak cross section of a transition metal's compound, BEB on Hartree–Fock's levels is off by 0.30 Å² (2.0%), but that is too few to judge. BEB on G₀W₀'s levels is off by 9.7%.", "The rates, and the cross sections away from the peak, aren't checked.", "On 23 measured first photoelectron bands of transition metals' compounds (mostly closed shells), G₀W₀ is off by a mean of 0.25 eV (2.6%) and at most 0.7 eV, which passes the limit of 5% that was set beforehand. Their deeper levels aren't checked.", "On 16 measured polarisabilities (of hydrides, halides, three metallocenes and OsO4), ωB97M-V is off by a mean of 0.31 Å³ (3.6%), which passes the limit of 6% that was set beforehand, as do its trends. It had no case like this one, so this counts as unchecked."], "doubts": ["Some of these results are doubtful; see the notes after them."], "vertical_ionisation_energy_eV": {"ωB97M-V": 10.26, "PBE0-D3(BJ)": 10.09, "r²SCAN-D4": 9.57, "B2GP-PLYP-D3(BJ)": 9.84, "CCSD(T)": 10.03}, "Hartree–Fock_orbitals_[binding_eV,kinetic_eV,electrons]": [[13.8, 80.2, 1, "moved to the ionisation energy"], [15.9, 63.0, 2], [16.2, 72.9, 1], [16.5, 72.4, 1], [17.3, 84.9, 7], [18.0, 75.0, 1], [18.4, 81.9, 2], [19.0, 83.0, 4], [19.5, 76.9, 2], [20.0, 73.5, 2], [20.4, 74.9, 4], [20.9, 58.4, 1], [21.2, 78.4, 2], [21.7, 57.2, 1], [37.7, 75.7, 2], [41.9, 108.4, 2], [43.1, 106.1, 4], [44.2, 105.7, 2], [55.9, 51.1, 2], [58.1, 51.3, 3], [58.8, 50.8, 1], [88.9, 33.4, 2], [561.9, 794.5, 2], [716.2, 1013.4, 8]], "BEB_cross_section_Å²": {"12 eV": 0.0584, "15 eV": 0.159, "20 eV": 0.77, "30 eV": 3.38, "50 eV": 6.38, "70 eV": 7.77, "100 eV": 8.53, "200 eV": 8.03, "500 eV": 5.4, "1000 eV": 3.46}, "its_peak": {"eV": 120, "Å²": 8.62}, "BEB_rate_coefficient_for_Maxwellian_electrons_m³_per_s": {"kT = 2 eV": {"value": 3.4e-17, "with_the_methods'_highest_and_lowest_ionisation_energies": [3.4e-17, 4.8e-17]}, "kT = 3 eV": {"value": 3.7e-16, "with_the_methods'_highest_and_lowest_ionisation_energies": [3.7e-16, 4.5e-16]}, "kT = 5 eV": {"value": 3.9e-15, "with_the_methods'_highest_and_lowest_ionisation_energies": [3.9e-15, 4.2e-15]}, "kT = 10 eV": {"value": 3.2e-14, "with_the_methods'_highest_and_lowest_ionisation_energies": [3.2e-14, 3.3e-14]}}, "on_G₀W₀'s_levels": {"G₀W₀_levels_[binding_eV,kinetic_eV,electrons,make-up]": [[10.2, 78.9, 1, "60% Mo 4d, 27% F 2p"], [14.0, 69.2, 2, "70% O 2p, 26% F 2p"], [14.0, 78.1, 1, "47% O 2p, 47% F 2p"], [14.3, 77.5, 1, "52% O 2p, 41% F 2p"], [14.7, 88.6, 4, "97% F 2p"], [14.9, 80.4, 2, "88% F 2p"], [14.9, 90.6, 1, "97% F 2p"], [15.4, 80.9, 2, "81% F 2p"], [15.8, 80.2, 1, "77% F 2p"], [16.3, 84.3, 4, "94% F 2p"], [16.8, 76.7, 2, "78% F 2p"], [17.2, 73.5, 2, "68% F 2p"], [17.7, 72.9, 4, "72% F 2p, 24% Mo 4d"], [18.3, 79.3, 2, "74% F 2p"], [18.9, 56.8, 2, "55% O 2p"], [32.3, 76.4, 2, "74% O 2s"], [35.6, 110.2, 2, "96% F 2s"], [36.6, 107.5, 4, "89% F 2s"], [37.5, 106.9, 2, "88% F 2s"], [49.6, 50.5, 2, "95% Mo 4p", "DFT's"], [50.8, 50.5, 4, "95% Mo 4p", "DFT's"], [77.4, 33.4, 2, "97% Mo 4s", "DFT's"], [525.1, 793.8, 2, "100% O 1s", "DFT's"], [674.4, 1012.9, 8, "100% F 1s", "DFT's"]], "BEB_cross_section_Å²": {"12 eV": 0.0619, "15 eV": 0.245, "20 eV": 1.85, "30 eV": 5.13, "50 eV": 8.58, "70 eV": 10.1, "100 eV": 10.8, "200 eV": 9.84, "500 eV": 6.48, "1000 eV": 4.12}, "its_peak": {"eV": 110, "Å²": 10.8}, "BEB_rate_coefficient_for_Maxwellian_electrons_m³_per_s": {"kT = 2 eV": 5.8e-17, "kT = 3 eV": 7e-16, "kT = 5 eV": 6.8e-15, "kT = 10 eV": 4.9e-14}, "agreement": "Its first level, at 10.20 eV, is 1% below ωB97M-V's vertical ionisation energy without its spin–orbit shift. Its peak is 25% above that on Hartree–Fock's levels, and its rate at kT = 3 eV is 88% above theirs."}, "in_ωB97M-V": {"dipole_moment_D": 1.43, "mean_polarisability_Å³": 7.0}, "atoms_in_ωB97X-D3(BJ)_Å": "Mo 0.000 0.000 0.000; F 0.200 0.485 -1.732; F 1.876 -0.045 0.199; F -1.854 0.072 -0.173; F -0.117 -1.619 0.800; O 0.009 1.410 1.173; H 0.900 1.644 1.477", "notes_on_the_results": {"doubts": ["CCSD(T) is unsure, since its triples move it by 0.76 eV for the vertical ionisation energy."]}, "run_times": ["ωB97X-D3(BJ) relaxations of a neutral species, with its vibrations, and its single points in four functionals and with spin–orbit coupling, and its ions at that structure, its Hartree–Fock orbitals and its dipole in small fields, in PySCF (7 atoms): 940 s on 8 vCPUs (Intel Xeon).", "ωB97X-D3(BJ) single points of a neutral and its cation, with the neutral's Hartree–Fock orbitals and G0W0 levels, in PySCF (7 atoms): 95 s on 4 vCPUs (Intel Xeon)."]}